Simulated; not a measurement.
{"formula": "Ca2CuO2Cl", "space_group": "R-3m", "property": "orbital make-up of the electronic states", "method": {"name": "r²SCAN, with Löwdin's projections of the states", "program": "our DFT code", "known_error": "In our tests on 61 crystals, our DFT code and VASP agreed within 0.05 eV on a centre and 1 point on a share nine times in ten, but another choice of orbitals often changes a share by 10 to 60% of itself, and typically moves a centre by 0.1 eV, or by 0.3 for an early metal's d and 0.7 for a metal's p."}, "notes": ["Our DFT code projects the states on free atoms' orbitals, made orthogonal by Löwdin's method, and our own script averages over energy, so counts and shares are approximate.", "A shell's centre is the mean energy of the middle 80% of its filled states, over all its element's atoms, and its marks are the means around their 10% and 90% points. Its count includes its share of the bonds, so a formally empty shell has one too.", "What a shell has below the lowest energy that is counted, as in the 2s bands of N, O and F, is left out, so its count can be short.", "Energies are from the valence-band top, and states are counted down to −12 eV. A shell may have gaps between its marks, so its centre is a mean and needn't be a level. Weight in a distant band can pull a mark far out, and the centre too.", "The shares of the highest filled and the lowest empty state are means over any states that are degenerate with them. Those within 0.3 eV can differ, since a flatter band nearby can outweigh that state.", "The empty d shell of Ca is projected on for the shares, and not for the counts.", "The d shell of Ca is wide enough to take in part of the neighbours' states, so its weight in the filled states can be too high.", "The remaining notes are on the crystal's structure and ground state.", "r²SCAN binds monovalent Cu in oxides too weakly against divalent Cu and the metal, by about 0.1 eV for each Cu atom in our test against measurement. So it makes Cu₂O unstable against CuO and Cu, though the real one is stable.", "r²SCAN puts Cu's and Ag's filled d levels too high, so such a compound's gap is typically 0.8 to 1.5 eV too narrow, and can close."], "caution": "Some of these results are doubtful; see the notes after them.", "values": {"filled_shells": {"Cu 3d": {"electrons_per_atom": 9.6, "centre_eV": -0.98, "lower_mark_eV": -3.3, "upper_mark_eV": -0.1}, "O 2p": {"electrons_per_atom": 5.3, "centre_eV": -2.82, "lower_mark_eV": -4.2, "upper_mark_eV": -0.8}, "Cl 3p": {"electrons_per_atom": 5.8, "centre_eV": -4.08, "lower_mark_eV": -4.9, "upper_mark_eV": -3.1}}, "shares_within_0.3_eV_of_the_valence_band_top_percent": {"Cu 3d": 67, "O 2p": 25, "Ca 3d": 4, "the rest": 4}, "shares_within_0.3_eV_of_the_conduction_band_bottom_percent": {"Ca 3d": 36, "O 2p": 9, "Cu 3d": 5, "Cl 3p": 1, "the rest": 48}, "shares_of_the_highest_filled_state_percent": {"Cu 3d": 64, "O 2p": 33, "Ca 3d": 3, "the rest": 1}, "shares_of_the_lowest_empty_state_percent": {"Ca 3d": 47, "O 2p": 7, "the rest": 46}}, "structure": {"cell": {"a": 3.73, "c": 26.934}, "sites": [["Ca", "6c", 0, 0, 0.2427], ["Cu", "3a", 0, 0, 0], ["O", "6c", 0, 0, 0.0669], ["Cl", "3b", 0, 0, 0.5]], "relaxed_in": "r²SCAN", "starting_structure": "a calculated one, made by putting other elements into a structure from the Materials Project or the Crystallography Open Database and relaxing it with the learned potential PET-OMat"}, "ground_state": {"method": "r²SCAN", "program": "our DFT code", "energy_above_hull_meV_per_atom": 2, "magnetic_order": "none"}, "notes_on_the_results": {"notes": ["The rest of the states lies in shells that aren't named, such as most elements' outer s, or in no orbital, as between the atoms. At the conduction-band bottom it is so large that the named shells are a poor description. Most metals' empty p shells aren't projected on, so their neighbours' counts and shares take in part of that weight."]}, "run_times": {"this_property": ["Our DFT code, r²SCAN single point with density of states, 2 runs (6 atoms, 8×8×8 k-mesh, 17×17×17 k-mesh for the density of states): 7 to 15 s each on 16 vCPUs.", "Of these, the runs added for the analysis of the shells (methods run: r²SCAN) used 4.0 vCPU-minutes.", "Of these, the runs added for the analysis of the band edges (methods run: r²SCAN) used 1.9 vCPU-minutes.", "A calculation may also rest on runs that weren't added for it."]}}